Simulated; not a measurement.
{"formula": "SrHg2O2Cl2", "space_group": "P2_1/c", "property": "effective masses", "method": {"name": "r²SCAN without spin–orbit coupling or phonons, as the bare bands' conductivity masses, averaged over each edge's carriers at 300 K", "program": "The DFT code and BoltzTraP2 26.3.1"}, "notes": ["A carrier's mass is the harmonic mean over directions.", "The distance to the next band is the least at one k-point, among the states within 0.1 eV of the edge.", "Spin–orbit coupling on its heavy atoms can change the masses markedly.", "Coordinates of k are in the reciprocal axes of the conventional cell.", "The remaining notes are on the crystal's structure and ground state.", "The gap in r²SCAN is typically 20 to 30% too narrow, by our tests."], "caution": "Some of these results are doubtful; see the notes after them.", "structure": {"cell": {"a": 8.297, "b": 7.104, "c": 11.599, "beta": 122.3}, "sites": [["Sr", "4e", 0.1525, 0.1236, 0.3754], ["Hg", "4e", 0.2331, 0.5628, 0.6054], ["Hg", "4e", 0.3968, 0.6695, 0.3657], ["O", "4e", 0.1521, 0.6826, 0.7289], ["O", "4e", 0.3268, 0.0768, 0.9975], ["Cl", "4e", 0.0925, 0.1776, 0.6273], ["Cl", "4e", 0.4572, 0.6028, 0.1136]], "relaxed_in": "r²SCAN", "starting_structure": "a calculated one from the Materials Project"}, "values": {"electron_mass_mₑ": 0.47, "electron_masses_by_direction_mₑ": {"at 12° from a": 0.42, "at 12° from the normal to the ab plane": 0.46, "along b": 0.53}, "electron_density_of_states_mass_mₑ": 0.46, "effective_density_of_conduction_states_at_300_K_per_cm3": 7.8e+18, "conduction_bottom_at": "Γ", "distance_to_the_next_conduction_band_eV": 1.46, "hole_mass_mₑ": 5.0, "hole_masses_by_direction_mₑ": {"at 9° from c": 2.7, "along b": 5.2, "at 9° from the normal to the bc plane": 30}, "hole_density_of_states_mass_mₑ": 7.3, "effective_density_of_valence_states_at_300_K_per_cm3": 5e+20, "valence_top_at": "near k = (0.5, 0.16, 0)", "distance_to_the_next_valence_band_eV": 0.0}, "ground_state": {"method": "r²SCAN", "program": "dft", "energy_above_hull_meV_per_atom": 0, "magnetic_order": "none"}, "notes_on_the_results": {"on_the_method": {"known_error": "We have no test on bands as narrow as its holes', whose masses depend strongly on the functional, and whose real carriers often hop as small polarons, while in our tests the electrons' masses of 12 semiconductors were 8% off HSE06's."}}, "run_times": {"this_property": ["r²SCAN single point with band energies, 6 runs (28 atoms, 18 k-points): from 15 s (bands at 32 k-points) to 3.1 min (bands at 320 k-points) on 16 vCPUs (AMD EPYC), summing to 10 min.", "r²SCAN single point with band energies (28 atoms, 18 k-points, bands at 1 k-point): 20 s on 4 vCPUs (AMD EPYC).", "BoltzTraP2, band interpolation and Boltzmann transport (28 atoms, 9 bands, 606 irreducible k-points): 17 s on 4 vCPUs (AMD EPYC).", "Together these used 2.8 vCPU-hours."]}}